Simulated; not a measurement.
{"formula": "NiMnTe3", "space_group": "R-3", "property": "altermagnetism and spin splitting", "method": {"name": "r²SCAN", "program": "dft", "known_error": "Its classing of a given order agreed with a second analysis for all 137 antiferromagnets in our tests, so it is as sure as the calculated order and structure."}, "notes": ["The values leave out spin–orbit coupling.", "The remaining notes are on the crystal's structure and ground state.", "r²SCAN can give a metal moments that are too large, or that the real one lacks, and can choose the wrong order."], "caution": "The crystal's structure or ground state is in some doubt; see the notes after the results.", "structure": {"cell": {"a": 6.86, "c": 17.535}, "sites": [["Ni", "6c", 0, 0, 0.1598], ["Mn", "6c", 0, 0, 0.3463], ["Te", "18f", 0.0149, 0.3231, 0.7526]], "relaxed_in": "r²SCAN", "starting_structure": "a calculated one from the Alexandria database"}, "values": {"is_altermagnet": false, "largest_spin_moment_within_a_sphere_μB": 3.91}, "ground_state": {"method": "r²SCAN", "program": "dft", "energy_above_hull_meV_per_atom": 124, "magnetic_order": "antiferromagnetic", "kind_of_order_is_decided_in_this_method": false}, "notes_on_the_results": {"notes": ["In the calculated order, spins are parallel out to 3.99 Å, and opposed in all of the Mn–Mn pairs at 5.39 Å and in none at 6.86 Å. The real crystal's pattern can be another.", "It isn't an altermagnet, since a translation takes one spin's atoms to the other's, which makes the two spins' bands the same at every k-point. None of the orders that were searched is one.", "The remaining notes are on the crystal's structure and ground state.", "The magnetic order is undecided, since the lowest states are too close to rank with confidence.", "The Mn ions lie on a symmetry axis and, by a rough count from the net moment, may have their d level partly filled. Uniform strains that split it led to no clearly lower state, but no run started from a Jahn–Teller distortion that alternates from ion to ion. So r²SCAN could have missed a gap that needs such a distortion, or an order of the orbitals or charges."]}}